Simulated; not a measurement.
{"formula": "RbBrF2", "space_group": "P6_3/mmc", "property": "orbital make-up of the electronic states", "method": {"name": "r²SCAN, with Löwdin's projections of the states", "program": "our DFT code", "known_error": "In our tests on 61 crystals, our DFT code and VASP agreed within 0.05 eV on a centre and 1 point on a share nine times in ten, but another choice of orbitals often changes a share by 10 to 60% of itself, and typically moves a centre by 0.1 eV, or by 0.3 for an early metal's d and 0.7 for a metal's p."}, "notes": ["Our DFT code projects the states on free atoms' orbitals, made orthogonal by Löwdin's method, and our own script averages over energy, so counts and shares are approximate.", "A shell's centre is the mean energy of the middle 80% of its filled states, over all its element's atoms, and its marks are the means around their 10% and 90% points. Its count includes its share of the bonds, so a formally empty shell has one too.", "What a shell has below the lowest energy that is counted, as in the 2s bands of N, O and F, is left out, so its count can be short.", "Energies are from the valence-band top, and states are counted down to −12 eV, or −17 for Rb 4p. A shell may have gaps between its marks, so its centre is a mean and needn't be a level. Weight in a distant band can pull a mark far out, and the centre too.", "The shares of the highest filled and the lowest empty state are means over any states that are degenerate with them. Those within 0.3 eV can differ, since a flatter band nearby can outweigh that state.", "The rest of the states lies in shells that aren't named, such as most elements' outer s, or in no orbital, as between the atoms. Most metals' empty p shells aren't projected on, so their neighbours' counts and shares take in part of that weight.", "These states are calculated without spin–orbit coupling, which would split Br 4p and Rb 4p.", "The remaining notes are on the crystal's structure and ground state.", "The gap of a halide in r²SCAN is typically 25 to 35% too narrow, by our tests."], "values": {"filled_shells": {"Rb 4p": {"electrons_per_atom": 6.0, "centre_eV": -8.35, "lower_mark_eV": -8.5, "upper_mark_eV": -8.2}, "Br 4p": {"electrons_per_atom": 4.6, "centre_eV": -1.38, "lower_mark_eV": -5.0, "upper_mark_eV": -0.1}, "F 2p": {"electrons_per_atom": 5.5, "centre_eV": -2.99, "lower_mark_eV": -5.0, "upper_mark_eV": -1.4}}, "shares_within_0.3_eV_of_the_valence_band_top_percent": {"Br 4p": 75, "F 2p": 25}, "shares_within_0.3_eV_of_the_conduction_band_bottom_percent": {"Br 4p": 53, "F 2p": 25, "the rest": 22}, "shares_of_the_highest_filled_state_percent": {"Br 4p": 75, "F 2p": 25}, "shares_of_the_lowest_empty_state_percent": {"Br 4p": 50, "F 2p": 22, "the rest": 28}}, "structure": {"cell": {"a": 4.61, "c": 11.743}, "sites": [["Rb", "2a", 0, 0, 0], ["Br", "2c", "1/3", "2/3", 0.25], ["F", "4f", "1/3", "2/3", 0.0817]], "relaxed_in": "r²SCAN", "starting_structure": "a calculated one from the Alexandria database"}, "ground_state": {"method": "r²SCAN", "program": "our DFT code", "energy_above_hull_meV_per_atom": 0, "magnetic_order": "none"}, "notes_on_the_results": {"notes": ["The highest energy at which Rb 4p holds most of the states is −8.22 eV, and the next band begins 2.50 eV above that."]}, "run_times": {"this_property": ["Our DFT code, r²SCAN single point with density of states (8 atoms, 147 k-points, 980-point k-mesh for the density of states): 4 s on 16 vCPUs (AMD EPYC)."]}}